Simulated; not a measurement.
{"formula": "Sc(IO3)3", "space_group": "R-3", "property": "Seebeck coefficient against doping and temperature", "of": {"carriers": "holes"}, "method": {"name": "Boltzmann equation at a constant relaxation time, on HSE06's bands with spin–orbit coupling, as our own script fitted them to its levels and r²SCAN's", "program": "The DFT code and BoltzTraP2 26.3.1", "known_error": "In our only tests with gaps over 1 eV in r²SCAN, on three oxides and TiCoSb, whose gaps reach 2.2 eV, it fell short of all 14 measured coefficients, typically by a third."}, "notes": ["BoltzTraP2 interpolated the bands from 137 k-points that symmetry leaves distinct, and misses further points near the edges by about 2 meV.", "Each mass is that of one parabolic band with as many holes and the same conductivity or Seebeck coefficient.", "The values without an axis are for grains of all orientations side by side.", "While one sign of carrier conducts, the coefficient depends on how the relaxation time changes with energy, and not on its length. The second set of values has scattering in proportion to the density of states, which in doped crystals missed measurements by more, nearly always falling short, and sometimes had the wrong sign.", "Doping only moves the Fermi level in the static crystal's bands, which is crude at 10²¹ per cm³. Phonon drag and polarons are left out, and whether the crystal can be so doped or so heated isn't calculated.", "The remaining notes are on the crystal's structure and ground state.", "The gap in r²SCAN+rVV10 is typically 20 to 30% too narrow, by our tests."], "caution": "Some of these results are doubtful; see the notes after them.", "values": {"net_doping_per_cm3": [1e+18, 1e+19, 1e+20, 1e+21], "seebeck_coefficient_microvolt_per_K": {"300 K": [768, 569, 371, 175], "600 K": [819, 621, 422, 223], "900 K": [842, 644, 445, 245]}, "seebeck_coefficient_with_scattering_by_density_of_states_microvolt_per_K": {"300 K": [763, 565, 368, 189], "600 K": [841, 643, 445, 248], "900 K": [860, 662, 463, 263]}, "seebeck_coefficient_by_axis_microvolt_per_K": {"a": {"300 K": [755, 556, 358, 161], "600 K": [807, 609, 410, 212], "900 K": [833, 635, 436, 237]}, "c": {"300 K": [788, 590, 392, 195], "600 K": [834, 636, 437, 237], "900 K": [852, 654, 455, 255]}}, "conductivity_over_relaxation_time_1e18_per_ohm_m_s": {"300 K": [0.0051, 0.051, 0.5, 4.5], "600 K": [0.004, 0.04, 0.4, 3.8], "900 K": [0.0035, 0.035, 0.35, 3.4]}, "conductivity_over_relaxation_time_by_axis_1e18_per_ohm_m_s": {"a": {"300 K": [0.0046, 0.046, 0.46, 4.0], "600 K": [0.0033, 0.033, 0.33, 3.1], "900 K": [0.0027, 0.027, 0.27, 2.6]}, "c": {"300 K": [0.0059, 0.059, 0.59, 5.7], "600 K": [0.0054, 0.054, 0.54, 5.3], "900 K": [0.005, 0.05, 0.5, 4.9]}}, "fermi_level_below_the_valence_band_top_eV": {"300 K": [-0.18, -0.12, -0.06, 0.01], "600 K": [-0.4, -0.28, -0.16, -0.04], "900 K": [-0.64, -0.46, -0.28, -0.09]}, "conductivity_mass_in_electron_masses": {"300 K": [5.6, 5.6, 5.6, 6.2], "600 K": [7.1, 7.1, 7.1, 7.4], "900 K": [8.1, 8.1, 8.1, 8.4]}, "seebeck_mass_in_electron_masses": {"300 K": [8.4, 8.4, 8.3, 7.7], "600 K": [6.2, 6.2, 6.2, 5.9], "900 K": [5.0, 5.0, 4.9, 4.7]}, "highest_power_factor_over_relaxation_time_1e10_W_per_m_K2_s": {"300 K": 14, "600 K": 19, "900 K": 20}, "doping_at_that_power_factor_per_cm3": {"300 K": 9e+20, "600 K": 1e+21, "900 K": 1e+21}, "seebeck_coefficient_at_that_power_factor_microvolt_per_K": {"300 K": 185, "600 K": 223, "900 K": 245}, "gap_of_these_bands_eV": 5.22}, "structure": {"cell": {"a": 9.724, "c": 13.904}, "sites": [["Sc", "6c", 0, 0, 0.1752], ["I", "18f", 0.0043, 0.296, 0.5816], ["O", "18f", 0.0247, 0.7558, 0.5456], ["O", "18f", 0.0267, 0.1835, 0.2669], ["O", "18f", 0.0363, 0.195, 0.9073]], "relaxed_in": "r²SCAN+rVV10", "starting_structure": "a measured one from the Crystallography Open Database"}, "ground_state": {"method": "r²SCAN+rVV10", "program": "dft", "energy_above_hull_meV_per_atom": 0, "magnetic_order": "none"}, "notes_on_the_results": {"notes": ["The holes are so heavy that they may hop rather than move in bands, which the calculation assumes.", "The bands are r²SCAN's, corrected by a fit to HSE06's own levels at 36 k-points. Near the edges the fit misses a point that is left out of it by about 6 meV, on average.", "The bands have a gap of 5.22 eV, against a gap of 4.23 eV in r²SCAN with spin–orbit coupling.", "Within 0.3 eV of their top, the valence bands have maxima at a point near k = (0.08, 0.45, 0.63) (6 valleys), at the zone-boundary point k = (0, 0, 1.5) (one valley, 0.01 eV lower) and at the zone-boundary point k = (0, 0.5, 1) (3 valleys, 0.06 eV lower). Here k is in the reciprocal axes of the conventional cell. Valleys with a barrier of under 15 meV between them count as one.", "The highest power factor is sought among the dopings of 10¹⁷ to 10²¹ per cm³ that give the coefficient the carriers' own sign, and leave the Fermi level within 0.5 eV of the gap. At 600 and 900 K it is still rising at one of those limits."]}, "run_times": {"this_property": ["r²SCAN single point (26 atoms, 32 k-points): 13 s on 4 vCPUs (AMD EPYC).", "r²SCAN single point (26 atoms, 108 k-points): 10 s on 16 vCPUs (AMD EPYC).", "r²SCAN single point with band energies, 3 runs (26 atoms, 32 k-points): from 10 s (bands at 30 k-points) to 15 s (bands at 55 k-points) on 16 vCPUs (AMD EPYC), summing to 39 s.", "r²SCAN+SOC single point with band energies, 6 runs (26 atoms, 32 k-points): from 21 s (bands at 6 k-points) to 88 s (bands at 53 k-points) on 16 vCPUs (Intel Xeon), summing to 4.5 min.", "Gaussian-process model of a hybrid's correction to the bands, 3 runs: 2 to 3 s each on 4 vCPUs (Intel Xeon), summing to 8 s.", "HSE06+SOC single point with band energies, 5 runs (26 atoms, 3×3×3 k-mesh, bands at 6 k-points, light settings): 4.1 to 6.6 min each on 16 vCPUs (Intel Xeon), summing to 27 min.", "BoltzTraP2, band interpolation and Boltzmann transport (26 atoms, 28 bands, 137 irreducible k-points): 8 s on 4 vCPUs (Intel Xeon).", "BoltzTraP2, band interpolation and search for valleys (26 atoms, 28 bands, 137 irreducible k-points): 2 s on 4 vCPUs (Intel Xeon).", "Together these used 8.7 vCPU-hours."]}}